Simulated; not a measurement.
{"formula": "Ti4Rh5In", "space_group": "P4/mmm", "property": "orbital make-up of the electronic states", "method": {"name": "r²SCAN, with Löwdin's projections of the states", "program": "our DFT code", "known_error": "In our tests on 61 crystals, our DFT code and VASP agreed within 0.05 eV on a centre and 1 point on a share nine times in ten, but another choice of orbitals often changes a share by 10 to 60% of itself, and typically moves a centre by 0.1 eV, or by 0.3 for an early metal's d and 0.7 for a metal's p."}, "notes": ["Our DFT code projects the states on free atoms' orbitals, made orthogonal by Löwdin's method, and our own script averages over energy, so counts and shares are approximate.", "A shell's centre is the mean energy of the middle 80% of its filled states, over all its element's atoms, and its marks are the means around their 10% and 90% points. Its count includes its share of the bonds, so a formally empty shell has one too.", "Energies are from the Fermi level, and states are counted down to −12 eV, or −17 for Ti 3d, In 5s and In 5p. A shell may have gaps between its marks, so its centre is a mean and needn't be a level. Weight in a distant band can pull a mark far out, and the centre too.", "Densities of states are of both spins, and are converged to about 5%, except beside narrow peaks and in dips. Those at the Fermi level are averaged over about 0.1 eV, so beside a steep edge they take in its tail.", "The rest of the states lies in shells that aren't named, such as most elements' outer s, or in no orbital, as between the atoms. Most metals' empty p shells aren't projected on, so their neighbours' counts and shares take in part of that weight.", "These states are calculated without spin–orbit coupling, which would split In 5p."], "values": {"filled_shells": {"Ti 3d": {"electrons_per_atom": 2.7, "centre_eV": -2.86, "lower_mark_eV": -4.9, "upper_mark_eV": -0.4}, "Rh 4d": {"electrons_per_atom": 8.3, "centre_eV": -3.43, "lower_mark_eV": -4.9, "upper_mark_eV": -1.8}, "In 5s": {"electrons_per_atom": 1.0, "centre_eV": -6.93, "lower_mark_eV": -9.6, "upper_mark_eV": -2.8}, "In 5p": {"electrons_per_atom": 2.2, "centre_eV": -4.09, "lower_mark_eV": -7.9, "upper_mark_eV": -1.0}}, "states_at_the_fermi_level_per_eV_per_atom": 0.98, "mean_states_per_eV_per_atom_in_ranges_from_the_fermi_level": {"−1.5 to 0 eV": 0.46, "−0.3 to 0 eV": 0.6, "0 to 0.3 eV": 1.31, "0 to 1.5 eV": 1.37}, "shares_at_the_fermi_level_percent": {"Ti 3d": 60, "Rh 4d": 30, "In 5p": 2, "the rest": 8}, "states_at_the_fermi_level_per_eV_per_atom_of_its_element": {"Ti 3d": 1.46, "Rh 4d": 0.59, "In 5s": 0.038, "In 5p": 0.18}}, "structure": {"cell": {"a": 2.995, "c": 16.876}, "sites": [["Ti", "2g", 0, 0, 0.0986], ["Ti", "2g", 0, 0, 0.2955], ["Rh", "1c", 0.5, 0.5, 0], ["Rh", "2h", 0.5, 0.5, 0.1977], ["Rh", "2h", 0.5, 0.5, 0.3843], ["In", "1b", 0, 0, 0.5]], "relaxed_in": "r²SCAN", "starting_structure": "a calculated one from the Alexandria database"}, "ground_state": {"method": "r²SCAN", "program": "our DFT code", "energy_above_hull_meV_per_atom": 29, "magnetic_order": "none"}, "notes_on_the_results": {"notes": ["Within 1.5 eV of the Fermi level the density of states, per eV and atom and averaged over about 0.1 eV, is highest (1.65) at +1.15 eV. Within 1.5 eV of the Fermi level it is lowest (0.35) at −1.05 eV."]}, "run_times": {"this_property": ["Our DFT code, r²SCAN single point with density of states (10 atoms, 432 k-points, 1,936-point k-mesh for the density of states): 23 s on 16 vCPUs (AMD EPYC)."]}}